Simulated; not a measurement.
{"material": "amorphous Hf₅₄Ti₄₆ oxide", "nominal_atomic_percent": {"Hf": 18.0, "O": 66.67, "Ti": 15.33}, "how_its_cells_were_made": "The learned potential PET-MAD-S 1.6 cooled 6 melts of about 100 atoms (starting temperature 3800 to 4400 K) at 84 to 96 K/ps, with its pressure corrected to DFT's, to 45% of their starting temperature, and then to 300 K in a few ps. VASP, in r²SCAN+rVV10 without spin, then relaxed each glass's atoms and volume at 0 K. Springs kept the hot anions from pairing. So fast a quench leaves more disorder than a real glass has, and the composition may really crystallise or unmix.", "cell": "Number 1 of 6. One cell's values scatter about the glass's.", "atoms_in_the_cell": {"Hf": 18, "O": 66, "Ti": 15}, "structure": {"method": "A learned potential's quench, last relaxed in r²SCAN+rVV10 by our DFT code.", "cubic_cell_side_angstrom": 10.58, "positions_angstrom": {"Hf": [[8.56, 6.6, 10.37], [0.71, 9.19, 0.23], [9.86, 3.26, 9.76], [5.58, 7.11, 9.05], [8.88, 8.96, 8.01], [2.08, 3.09, 5.08], [7.1, 7.01, 5.41], [2.42, 1.15, 1.98], [3.89, 9.9, 9.89], [4.98, 1.19, 4.32], [5.92, 10.09, 7.09], [7.02, 0.72, 10.25], [1.13, 0.26, 7.8], [3.5, 6.08, 4.28], [10.58, 5.72, 7.5], [2.96, 9.27, 4.62], [6.36, 6.33, 2.52], [9.37, 0.72, 1.89]], "O": [[8.21, 4.61, 10.16], [4.29, 7.91, 10.37], [6.53, 2.65, 4.16], [8.55, 1.72, 6.88], [5.16, 8.0, 2.14], [3.42, 4.72, 5.81], [9.38, 4.07, 7.95], [10.28, 9.22, 2.08], [10.46, 7.34, 0.51], [6.28, 0.03, 3.26], [3.65, 1.23, 0.34], [1.31, 2.24, 3.38], [0.68, 0.64, 1.0], [2.06, 3.17, 1.21], [1.15, 10.01, 4.21], [6.14, 1.23, 6.13], [1.23, 7.16, 7.02], [7.05, 8.05, 3.67], [5.23, 0.66, 8.81], [10.1, 9.77, 6.57], [8.05, 9.98, 1.07], [3.7, 3.63, 8.27], [8.9, 3.4, 5.11], [9.76, 7.88, 4.23], [3.57, 1.98, 5.46], [10.54, 4.38, 0.7], [2.32, 4.55, 3.41], [6.21, 3.92, 6.62], [7.43, 7.89, 9.26], [3.54, 6.3, 8.36], [2.08, 9.03, 9.04], [5.48, 6.12, 4.42], [3.43, 7.54, 5.7], [5.75, 5.08, 8.89], [2.31, 9.66, 6.56], [2.56, 6.12, 0.46], [5.8, 6.56, 6.97], [9.62, 7.06, 8.63], [0.93, 1.71, 6.14], [7.33, 1.75, 1.74], [2.8, 0.96, 8.67], [9.09, 0.36, 3.84], [4.76, 9.91, 5.41], [3.54, 0.08, 3.25], [4.66, 8.83, 8.11], [7.56, 10.37, 8.53], [0.2, 2.01, 8.46], [6.39, 6.31, 0.32], [9.51, 2.86, 2.5], [1.14, 4.78, 8.93], [5.63, 10.06, 0.52], [8.9, 1.69, 10.46], [4.19, 4.0, 0.09], [7.83, 5.47, 3.91], [4.28, 5.74, 2.28], [6.53, 4.31, 1.83], [10.48, 5.52, 3.14], [2.6, 9.31, 1.0], [2.66, 7.68, 3.22], [8.32, 6.99, 1.78], [6.13, 2.57, 9.94], [7.4, 8.75, 6.49], [8.94, 6.19, 6.13], [10.29, 9.88, 9.18], [0.48, 4.4, 5.88], [4.15, 2.53, 2.75]], "Ti": [[10.07, 9.69, 4.67], [10.03, 2.7, 6.76], [2.82, 5.07, 9.55], [2.71, 8.03, 7.42], [9.97, 7.41, 2.46], [4.16, 2.18, 9.37], [4.78, 4.87, 7.13], [6.55, 9.36, 2.16], [9.43, 5.12, 4.69], [3.48, 7.48, 1.42], [3.59, 3.97, 1.9], [0.56, 3.87, 2.29], [7.27, 2.65, 5.91], [6.33, 4.34, 10.44], [7.62, 3.12, 2.74]]}}, "density": {"method": "The volume that VASP's r²SCAN+rVV10 gave after the learned potential's quench.", "known_error": "It was 4% from the measured density (root mean square) in 45 oxide glasses and dense films.", "g_per_cm3": 6.99}, "thermal_conductivity": {"method": "Calculated by the harmonic theory of Allen and Feldman, in r²SCAN+rVV10 without spin, by our plane-wave PAW DFT code. That relaxed the cell's atoms again at its volume, to 0.003 eV/Å, and found its force constants by perturbation theory, at 500 eV and Γ. They were interpolated to 4×4×4 wavevectors, with the long-ranged forces of the Born charges. A mode's diffusivity sums its couplings to the others by the heat flux, and we gave that sum's delta function a Gaussian's standard deviation of 1.2 meV, which is four spacings of the lower half of the modes. The modes have Bose–Einstein statistics, and the structure is frozen at every temperature. Anharmonicity, the long free paths of sound waves, any electrons' heat and a film's interfaces are left out.", "known_error": "It usually reads low, and it failed its check on films. For about 55 bulk oxide glasses at room temperature, it gave a median 0.8 of the measured value, and 0.65 to 1.1 for eight in ten. About a quarter of those were measured as diffusivities, which we multiplied by our own heat capacities. For 19 oxide and nitride films the median was 0.8 too, but that range was 0.5 to 1.6, and it predicted the changes between one laboratory's films no better than assuming none. In–Zn and In–Ga–Zn oxides read 0.45 to 0.75, and no oxide of Hf or Zr could be checked. Other temperatures are nearly unchecked, and the cold values can be much lower still, as Si₃N₄'s was at 100 K.", "at_300_k_w_per_m_k": 0.877, "along_x_y_and_z_at_300_k_w_per_m_k": [0.878, 0.829, 0.925], "by_temperature_w_per_m_k": {"100 K": 0.397, "150 K": 0.571, "200 K": 0.706, "250 K": 0.805, "300 K": 0.877, "400 K": 0.969, "500 K": 1.02, "600 K": 1.05}}, "dielectric_response": {"method": "Perturbation theory in r²SCAN+rVV10 by our DFT code, on a shifted 2×2×2 mesh, with the ions' part from the harmonic modes at Γ. One soft mode can dominate that part in a cell.", "known_error": "These weren't themselves checked against measurements. In 356 oxide cells both constants were a median 2% above those of a method in VASP, whose static constant erred by about 25% against measured oxides. That one was 1.6 to 1.8 times too high for five of nine films with much La or Zr, and only 0.4 to 0.6 of the four highest measured constants, those of Nb₂O₅, SrTa₂O₆, LaLuO₃ and a bismuth borate.", "electronic_dielectric_constant": 4.79, "static_dielectric_constant": 20.1, "mean_born_charges_e": {"Hf": 5.2, "O": -2.52, "Ti": 4.87}}, "run_times": ["r²SCAN+rVV10 relaxation, perturbation theory with a field and Allen–Feldman sums in our DFT code (99 atoms): 749 s on 16 vCPUs (AMD EPYC)."]}